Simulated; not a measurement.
{"formula": "BaPa(PO4)2", "space_group": "C2/c", "property": "magnetic ground state among collinear orders", "method": {"name": "r²SCAN", "program": "dft", "known_error": "On compounds of Ce, Yb and the actinides in our tests, it told rightly whether a magnet has a net moment or is an antiferromagnet in 29 of 41, and gave moments to 30 of 43 that have no magnetic order. Its competing phases and elements may have used any of our builds. Put on one zero, their energies agreed within 0.13 meV per atom in nine of ten, but about one magnetic run in fifty ended in another state."}, "notes": ["The moments are spins alone, and a site's is that within a sphere whose radius is about 0.4 of its atom's shortest bond.", "The values with spin–orbit coupling rest on a further run, with no atom moved and the spins started along c. All the others leave it out.", "Few compounds of Pa have been made, so a missing competing phase is likelier than usual.", "A partly filled 5f shell has several states in r²SCAN, and a calculation can end in one that is up to 0.1 eV per atom above the lowest, with another gap and another ranking of the magnetic orders.", "The moments on protactinium are the spins alone, without the orbital moment, which opposes the spin and is usually as large or larger. The real moments on protactinium, and their order, may be quite different, or they may vanish.", "r²SCAN puts the filled 5f levels of protactinium too high and the empty ones too low, so the real gap may be much wider than r²SCAN's, as it was by 1.5 to 2 eV in our tests of three dioxides.", "With spin–orbit coupling a gap in r²SCAN is usually too narrow, so it needn't be nearer the real one than the gap without."], "caution": "Some of these results are doubtful; see the notes after them.", "structure": {"cell": {"a": 12.696, "b": 5.417, "c": 9.562, "beta": 102.1}, "sites": [["Ba", "4c", 0.25, 0.25, 0], ["Pa", "4e", 0, 0.1837, 0.25], ["P", "8f", 0.09, 0.2623, 0.609], ["O", "8f", 0.0288, 0.1866, 0.9103], ["O", "8f", 0.1092, 0.4821, 0.1802], ["O", "8f", 0.1252, 0.2774, 0.4643], ["O", "8f", 0.1531, 0.0566, 0.7031]], "relaxed_in": "r²SCAN", "starting_structure": "a guess, made by putting other elements into another crystal's structure, and relaxing or resizing it with learned potentials"}, "values": {"magnetic_order": "antiferromagnetic", "kind_of_order_is_decided_in_this_method": false, "net_moment_μB_per_formula_unit": 0.0, "site_moments_μB": {"Pa": [0.83, -0.83]}, "with_spin_orbit": {"sizes_of_spin_moments_μB": {"Pa": 0.76}}, "without_it_on_the_same_k_points": {"sizes_of_spin_moments_μB": {"Pa": 0.83}}, "list_of_orders": [{"order": "the ground state's order (spins opposed in all of the Pa–Pa pairs at 5.13 Å, none at 5.43 Å and none at 6.92 Å)", "energy_meV_per_magnetic_atom": -0.1}, {"order": "spins opposed in all of the Pa–Pa pairs at 5.13 Å, none at 5.43 Å and all at 6.92 Å", "energy_meV_per_magnetic_atom": -0.1}, {"order": "spins opposed in half of the Pa–Pa pairs at 5.13 Å, none at 5.43 Å and none at 6.92 Å", "energy_meV_per_magnetic_atom": 0.0}, {"order": "spins opposed in half of the Pa–Pa pairs at 5.13 Å, none at 5.43 Å and all at 6.92 Å", "energy_meV_per_magnetic_atom": 0.0}, {"order": "parallel spins", "energy_meV_per_magnetic_atom": 0}]}, "ground_state": {"method": "r²SCAN", "program": "dft", "energy_above_hull_meV_per_atom": 0}, "notes_on_the_results": {"notes": ["By their coarse meshes of k-points, the list's energies can be several meV off.", "The lowest orders that were compared lie within 1 meV per magnetic atom of each other, so in this method the crystal would order only below about 10 K, if at all, unless other pairs of spins couple more strongly.", "The magnetic order is undecided, since the lowest states are too close to rank with confidence. One of them has a net moment of 1.0 μB per formula unit, and the values are for another. Spins are opposed in all of the Pa–Pa pairs at 5.18 Å and in none at 5.42 Å. The spins form alternating (001) layers, 4.7 Å apart.", "This is the lowest state found from 11 collinear starts. The list's distances and energies, per Pa, are from rougher runs with fewer k-points, on the structure relaxed from parallel spins. With the two compared states relaxed and with the full k-points, this state lies 0.1 meV per Pa below parallel spins. The gap depends on the order: in r²SCAN and on the same k-points, another state, with a net moment of 1.0 μB per formula unit, has a gap that is 0.11 eV narrower. The list leaves out further states, from 0.0 up."]}}